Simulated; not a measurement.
{"formula": "NbV2Sn", "space_group": "P4/mmm", "property": "magnetic ordering temperature, exchange couplings and magnons", "method": {"name": "r²SCAN linear response, with a classical Monte Carlo", "program": "The DFT code and UppASD 6.0.2"}, "notes": ["The spins are turned slightly, with all the electrons free to relax, and the energy is mapped on E = −Σ J e·e over pairs of unit vectors, so a positive J favours parallel spins.", "The model leaves out anisotropy, which can hold a collinear order against a small gain.", "The Curie–Weiss temperature is much rougher than an ordering temperature, and can have the wrong sign where couplings compete.", "A coupling's neighbours are the number of such pairs that an atom of its first site has, on average.", "The values leave out spin–orbit coupling.", "The remaining notes are on the crystal's structure and ground state.", "r²SCAN can give a metal moments that are too large, or that the real one lacks, and can choose the wrong order.", "r²SCAN's large moments on V made several metals' volumes over 5% too large in our tests."], "caution": "Some of these results are doubtful; see the notes after them.", "structure": {"cell": {"a": 3.364, "c": 5.997}, "sites": [["Nb", "1a", 0, 0, 0], ["V", "2h", 0.5, 0.5, 0.2317], ["Sn", "1b", 0, 0, 0.5]], "relaxed_in": "r²SCAN", "starting_structure": "a calculated one from the Alexandria database"}, "values": {"neel_temperature_K": null, "mean_field_temperature_K": null, "curie_weiss_temperature_K": 923, "model_keeps_the_order": false, "magnon_bandwidth_meV": null, "mean_spins_with_what_they_induce_μB": {"V": 1.55}, "chief_couplings": [{"pair": "V–V", "distance_Å": 2.78, "neighbours": 1, "spins": "opposed", "J_meV": 73.4}, {"pair": "V–V", "distance_Å": 3.22, "neighbours": 1, "spins": "opposed", "J_meV": -52.7}, {"pair": "V–V", "distance_Å": 3.36, "neighbours": 4, "spins": "opposed", "J_meV": 6.9}, {"pair": "V–V", "distance_Å": 4.36, "neighbours": 4, "spins": "parallel", "J_meV": 22.4}, {"pair": "V–V", "distance_Å": 4.76, "neighbours": 4, "spins": "parallel", "J_meV": 21.2}, {"pair": "V–V", "distance_Å": 5.74, "neighbours": 4, "spins": "opposed", "J_meV": -23.5}, {"pair": "V–V", "distance_Å": 8.78, "neighbours": 1, "spins": "opposed", "J_meV": -15.0}]}, "ground_state": {"method": "r²SCAN", "program": "dft", "energy_above_hull_meV_per_atom": 61, "magnetic_order": "antiferromagnetic"}, "notes_on_the_results": {"notes": ["The state that began with all its spins parallel has moments of quite other sizes, and lies 89 meV per spin above this order in r²SCAN, which is far more than in the model. So its spins don't follow the model, and none of these values can be relied on.", "In this calculation it is a metal.", "All of one atom's couplings add up to: V +156 meV. In such a sum each counts as positive where it favours this order. The model fades them out between 12 and 24 Å, and each sum is of the faded ones, though the chief couplings are given whole. Couplings that aren't listed change these sums markedly. In the model, parallel spins lie 41 meV per spin below this order, with the structure held.", "Cooled in UppASD, the model ends in a spiral or canted state, 130 meV per spin below this order. That gain is 62.3% of the cooled state's energy. In that state the V–V pairs at 2.78 Å that are opposed in this order have a mean cosine of +1.00, and the V–V pairs at 5.74 Å that are opposed in this order have a mean cosine of −0.25.", "In a classical Monte Carlo (UppASD) the cooled state orders at 1210 K, against 1610 K in mean field. Since that state isn't the collinear order that was calculated, neither of its temperatures is given as a value. Couplings from small turns may not hold so far from the calculated order, so they suggest only that turning some spins would lower it.", "The response is on a k-mesh of 864 points, with a smearing of 0.1 eV.", "A metal's distant couplings converge slowly. In our test on 142 metals of up to 16 atoms, by the force theorem, a k-mesh 1.5 times as fine, with the couplings faded out by 36 Å, changed the mean-field temperature by a median 1%. It changed those stiffnesses and magnon speeds that we would give as values by a median 3%, and one in ten by over 14%, and it reversed the order's stability against small turns in 9 of the metals."]}, "run_times": {"this_property": ["r²SCAN single point (8 atoms, 96 k-points, spin-polarised, light settings): 9 s on 4 vCPUs (Intel Xeon).", "r²SCAN single point with exchange couplings (8 atoms, 864 k-points, spin-polarised): 9.6 min on 8 vCPUs (Intel Xeon).", "UppASD, classical Heisenberg Monte Carlo temperature scan with the model's ground state (4 spins and 3,368 couplings per cell, supercells of some thousands of spins): 9.6 min on 4 vCPUs (AMD EPYC).", "Together these used 1.9 vCPU-hours."]}}